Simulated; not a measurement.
{"layers_of": "I", "formula": "I", "series": "Only the coverage changes.", "face": "Rh(111)", "about": "Part of a network of reactions for the thermal atomic layer deposition of Rh on itself. The slab was cut from the crystal at rev-vdW-DF2's lattice (a = 3.811 Å), and is 6.6 Å thick, with its lowest 50% of atoms held. In rev-vdW-DF2's tests of this slab with Cl, CO and an adatom, a finer k-mesh than the energies' moved an energy of adsorption by up to 0.01 eV (0.6%), a wider cell (where the site was the same) by 0.04 eV (2.1%), and more held layers by 0.06 eV (3.0%), where the percentages are of those energies' mean size. The clean slab has no moment in rev-vdW-DF2, but r²SCAN+rVV10 has a magnetic state that is 3 meV an atom lower, which isn't used.", "method": "Plane-wave PAW DFT in our DFT code. rev-vdW-DF2 made the structures and vibrations, from starts that learned potentials proposed, and r²SCAN+rVV10, optB88-vdW and RPBE are single points on those structures. optB88-vdW is close kin to rev-vdW-DF2, so their agreement shows little. RPBE has no dispersion, so it binds large fragments too weakly, to the slab and to each other. A star marks what is adsorbed. Energies are electronic, with no zero-point energy unless they say so. PET-MAD ran with D3 dispersion. The slab is Rh64, with its lowest 32 atoms held, in a cell of 1.01 nm² by 22.5 Å, with a dipole correction. Its k-mesh is 2×2 shifted for structures and 3×3 shifted for energies, which are extrapolated from a Gaussian smearing of 0.2 eV. Each energy had a search for lower electronic states. rev-vdW-DF2's also tested for a magnet, and the other methods have spin only where it found one. Each layer is the lowest that was found with every copy whole and touching the slab, and with no atom of the slab over about 1.8 Å from its site. It has to repeat with the cell, so an order that doesn't fit is missed. Copies may not come within bonding distance, of about 1.25 single bonds, except by metal, Si or B atoms, or as bare P. Nothing here tests a layer against breaking up, or against a compound of the film.", "known_errors": ["Against 9 binding energies of H, O and small molecules on Ru, Rh and Ir, derived from measurements, the mean absolute error was 0.33 eV (29% of the mean size) in rev-vdW-DF2, 0.49 (43%) in r²SCAN+rVV10, 0.33 (29%) in optB88-vdW and 0.29 (25%) in RPBE. In rev-vdW-DF2, all of them were too strong. RPBE's error is mostly that of NH₃ and two alkanes, which it binds too weakly or not at all. In rev-vdW-DF2, 7 differences between them of over 0.2 eV (0.61 on average) were 25% off, and 100% had the right sign. So rev-vdW-DF2 missed our pass mark (0.2 eV and 25%, with differences under 50% off and 85% right in sign). Trends between faces are barely tested. No measured case had a halogen, a precursor or a large ligand, or was on Mo or a compound.", "Against the 7 densest layers seen in vacuum on Ru and Rh, the mean absolute error was 0.10 of a layer (17% of the mean size) in rev-vdW-DF2, 0.14 (23%) in r²SCAN+rVV10, 0.10 (17%) in optB88-vdW and 0.08 (14%) in RPBE. Ours end where one more molecule binds by under 30 kT, partly at assumed temperatures, and Cl's and Br's were 56% and 31% too dense in rev-vdW-DF2, though slow sticking may limit the measured ones. Against 2 measured falls of binding with coverage on Ru, the mean absolute error was 0.18 eV (41% of the mean size) in rev-vdW-DF2, 0.15 (34%) in r²SCAN+rVV10, 0.18 (40%) in optB88-vdW and 0.07 (16%) in RPBE. So rev-vdW-DF2 met our pass mark (20% in the layers, and 0.2 eV and 50% in the falls). No measured case was of a large ligand, or on Mo or a compound.", "For 42 random fragments and faces, a search twice as long from another seed differed by 0.010 eV a copy on average over 216 counts (4% of their mean change with coverage), and 0.24 at worst, where no atom of the slab had moved by over 0.8 Å. Where one had, it was 0.037 eV a copy on average over 69 counts (11% of their mean change with coverage), and 0.23 at worst.", "In 54 random cases with no spin in the narrower cells, VASP's r²SCAN+rVV10 gave the changes in a copy's mean energy with coverage within 0.011 eV of this program's on average (2.4% of their mean size), and 0.05 eV at worst."], "search": "At each count the learned potential PET-MAD began 64 to 80 relaxations, of ordered and random arrangements and of changes to the lowest. Another learned potential also ranked the lowest, with short anneals. DFT relaxed up to 4 of each count, and a lower one may exist.", "reaction": "½ I2(g) → I*", "how_to_read": "A further copy's energy is the mean for those added since the row before. Structures have z from the clean slab's highest atom. Only the last listed copy vibrates, with everything else still, and it needn't be a typical one.", "clean_face_in_rev-vdW-DF2": {"sides_Å": [[10.78, 0.0], [-5.39, 9.34]], "repeats_of_its_smallest_cell": 16, "work_function_eV": 5.43, "highest_atoms_Å": "Rh -0.01 0.00 -2.17; Rh -1.35 2.34 -2.17; Rh -2.70 4.67 -2.17; Rh -4.05 7.00 -2.17; Rh 2.69 0.00 -2.17; Rh 1.34 2.34 -2.17; Rh -0.01 4.67 -2.17; Rh -1.35 7.01 -2.17; Rh 5.38 0.00 -2.17; Rh 4.04 2.34 -2.17; Rh 2.69 4.67 -2.17; Rh 1.34 7.01 -2.17; Rh 8.08 0.00 -2.17; Rh 6.73 2.34 -2.17; Rh 5.38 4.67 -2.17; Rh 4.04 7.01 -2.17; Rh -0.01 1.56 0.00; Rh -1.35 3.89 0.00; Rh -2.70 6.23 0.00; Rh -4.05 8.56 0.00; Rh 2.69 1.56 0.00; Rh 1.34 3.89 0.00; Rh -0.01 6.23 0.00; Rh -1.36 8.56 0.00; Rh 5.38 1.56 0.00; Rh 4.04 3.89 0.00; Rh 2.69 6.23 0.00; Rh 1.34 8.56 0.00; Rh 8.08 1.56 0.00; Rh 6.73 3.89 0.00; Rh 5.38 6.23 0.00; Rh 4.03 8.56 0.00"}, "layers": [{"copies": 1, "per_nm²": 1.0, "each_further_copy_eV": {"rev-vdW-DF2": -2.28, "r²SCAN+rVV10": -2.57, "optB88-vdW": -2.21, "RPBE": -1.65, "range": "0.92 eV, 42% of their mean size (0.36 eV without RPBE)", "signs": "agree"}, "in_rev-vdW-DF2": {"copies_by_their_bonds": {"I to 3 Rh": 1}, "bonds_to_the_slab_Å": {"I–Rh": "2.66"}, "mean_bader_charge_e": -0.01, "work_function_eV": 5.07, "largest_move_of_a_slab_atom_Å": 0.07, "the_last_copy's_wavenumbers_cm-1": "68 70 131", "structure_Å": "I 9.42 0.79 2.15"}}, {"copies": 2, "per_nm²": 2.0, "each_further_copy_eV": {"rev-vdW-DF2": -2.24, "r²SCAN+rVV10": -2.55, "optB88-vdW": -2.18, "RPBE": -1.59, "range": "0.96 eV, 45% of their mean size (0.37 eV without RPBE)", "signs": "agree"}, "mean_of_all_copies_eV": {"rev-vdW-DF2": -2.26, "r²SCAN+rVV10": -2.56, "optB88-vdW": -2.2, "RPBE": -1.62}, "in_rev-vdW-DF2": {"copies_by_their_bonds": {"I to 3 Rh": 2}, "bonds_to_the_slab_Å": {"I–Rh": "2.66 to 2.68"}, "to_the_nearest_other_copy_Å": "4.72", "mean_bader_charge_e": -0.03, "work_function_eV": 4.8, "largest_move_of_a_slab_atom_Å": 0.07, "the_last_copy's_wavenumbers_cm-1": "66 69 129", "structure_Å": "I 9.44 0.80 2.16; I -0.04 7.77 2.17"}}, {"copies": 3, "per_nm²": 3.0, "each_further_copy_eV": {"rev-vdW-DF2": -2.21, "r²SCAN+rVV10": -2.52, "optB88-vdW": -2.16, "RPBE": -1.56, "range": "0.96 eV, 45% of their mean size (0.36 eV without RPBE)", "signs": "agree"}, "mean_of_all_copies_eV": {"rev-vdW-DF2": -2.24, "r²SCAN+rVV10": -2.55, "optB88-vdW": -2.18, "RPBE": -1.6}, "in_rev-vdW-DF2": {"copies_by_their_bonds": {"I to 3 Rh": 3}, "bonds_to_the_slab_Å": {"I–Rh": "2.66 to 2.68"}, "to_the_nearest_other_copy_Å": "4.69 to 4.70", "mean_bader_charge_e": -0.04, "work_function_eV": 4.59, "largest_move_of_a_slab_atom_Å": 0.07, "the_last_copy's_wavenumbers_cm-1": "66 69 127", "structure_Å": "I 8.07 3.14 2.18; I 2.68 3.09 2.17; I 2.68 7.79 2.17"}}, {"copies": 4, "per_nm²": 4.0, "each_further_copy_eV": {"rev-vdW-DF2": -2.18, "r²SCAN+rVV10": -2.48, "optB88-vdW": -2.13, "RPBE": -1.5, "range": "0.98 eV, 47% of their mean size (0.35 eV without RPBE)", "signs": "agree"}, "mean_of_all_copies_eV": {"rev-vdW-DF2": -2.23, "r²SCAN+rVV10": -2.53, "optB88-vdW": -2.17, "RPBE": -1.57}, "in_rev-vdW-DF2": {"copies_by_their_bonds": {"I to 3 Rh": 4}, "bonds_to_the_slab_Å": {"I–Rh": "2.66 to 2.69"}, "to_the_nearest_other_copy_Å": "4.67", "mean_bader_charge_e": -0.05, "work_function_eV": 4.45, "largest_move_of_a_slab_atom_Å": 0.05, "the_last_copy's_wavenumbers_cm-1": "62 69 125", "structure_Å": "I -2.72 7.79 2.18; I 5.37 3.12 2.18; I 1.33 5.46 2.18; I 4.02 10.13 2.18"}}, {"copies": 5, "per_nm²": 5.0, "each_further_copy_eV": {"rev-vdW-DF2": -1.65, "r²SCAN+rVV10": -1.89, "optB88-vdW": -1.63, "RPBE": -0.89, "range": "1.00 eV, 66% of their mean size (0.26 eV without RPBE)", "signs": "agree"}, "mean_of_all_copies_eV": {"rev-vdW-DF2": -2.11, "r²SCAN+rVV10": -2.4, "optB88-vdW": -2.06, "RPBE": -1.44}, "in_rev-vdW-DF2": {"copies_by_their_bonds": {"I to 3 Rh": 4, "I to 2 Rh": 1}, "bonds_to_the_slab_Å": {"I–Rh": "2.65 to 2.74"}, "to_the_nearest_other_copy_Å": "3.98 to 4.08", "mean_bader_charge_e": -0.07, "work_function_eV": 4.5, "largest_move_of_a_slab_atom_Å": 0.05, "the_last_copy_is_bonded": "I to 3 Rh", "the_last_copy's_wavenumbers_cm-1": "66 69 124", "structure_Å": "I 6.61 7.03 2.22; I -0.71 5.07 2.33; I 0.00 9.29 2.21; I 9.41 0.83 2.18; I 2.80 3.11 2.19"}}, {"copies": 6, "per_nm²": 6.0, "each_further_copy_eV": {"rev-vdW-DF2": -1.2, "r²SCAN+rVV10": -1.37, "optB88-vdW": -1.2, "RPBE": -0.43, "range": "0.94 eV, 90% of their mean size (0.17 eV without RPBE)", "signs": "agree"}, "mean_of_all_copies_eV": {"rev-vdW-DF2": -1.96, "r²SCAN+rVV10": -2.23, "optB88-vdW": -1.92, "RPBE": -1.27}, "in_rev-vdW-DF2": {"copies_by_their_bonds": {"I to 3 Rh": 4, "I to 1 Rh": 1, "I to 2 Rh": 1}, "bonds_to_the_slab_Å": {"I–Rh": "2.62 to 2.75"}, "to_the_nearest_other_copy_Å": "3.64 to 3.94", "mean_bader_charge_e": -0.07, "work_function_eV": 4.68, "largest_move_of_a_slab_atom_Å": 0.1, "the_last_copy_is_bonded": "I to 3 Rh", "the_last_copy's_wavenumbers_cm-1": "64 75 126", "structure_Å": "I -2.73 7.93 2.18; I -1.50 4.24 2.71; I 1.37 7.00 2.20; I 9.34 0.64 2.17; I 2.04 2.68 2.31; I 5.40 4.73 2.20"}}, {"copies": 7, "per_nm²": 7.0, "each_further_copy_eV": {"rev-vdW-DF2": -1.19, "r²SCAN+rVV10": -1.35, "optB88-vdW": -1.2, "RPBE": -0.39, "range": "0.96 eV, 93% of their mean size (0.16 eV without RPBE)", "signs": "agree"}, "mean_of_all_copies_eV": {"rev-vdW-DF2": -1.85, "r²SCAN+rVV10": -2.1, "optB88-vdW": -1.82, "RPBE": -1.14}, "in_rev-vdW-DF2": {"copies_by_their_bonds": {"I to 3 Rh": 4, "I to 1 Rh": 2, "I to 2 Rh": 1}, "bonds_to_the_slab_Å": {"I–Rh": "2.60 to 2.73"}, "to_the_nearest_other_copy_Å": "3.63 to 3.93", "mean_bader_charge_e": -0.08, "work_function_eV": 4.82, "largest_move_of_a_slab_atom_Å": 0.11, "the_last_copy_is_bonded": "I to 1 Rh", "the_last_copy's_wavenumbers_cm-1": "54 65 112", "structure_Å": "I 2.82 4.67 2.20; I 9.07 -0.77 2.71; I 6.73 6.21 2.29; I 1.49 0.86 2.16; I -0.11 7.78 2.17; I 6.56 2.25 2.19; I -1.00 3.89 2.71"}}, {"copies": 8, "per_nm²": 7.9, "each_further_copy_eV": {"rev-vdW-DF2": -0.05, "r²SCAN+rVV10": 0.03, "optB88-vdW": -0.05, "RPBE": 0.7, "range": "0.75 eV, 361% of their mean size (0.08 eV without RPBE)", "signs": "differ, but only by RPBE's"}, "mean_of_all_copies_eV": {"rev-vdW-DF2": -1.63, "r²SCAN+rVV10": -1.84, "optB88-vdW": -1.59, "RPBE": -0.91}, "in_rev-vdW-DF2": {"copies_by_their_bonds": {"I to 1 Rh": 4, "I to 3 Rh": 4}, "bonds_to_the_slab_Å": {"I–Rh": "2.61 to 2.69"}, "to_the_nearest_other_copy_Å": "3.48", "mean_bader_charge_e": -0.05, "work_function_eV": 4.99, "largest_move_of_a_slab_atom_Å": 0.14, "the_last_copy_is_bonded": "I to 1 Rh", "the_last_copy's_wavenumbers_cm-1": "59 75 98", "structure_Å": "I -1.77 8.80 2.78; I 6.31 4.14 2.78; I -1.31 5.43 2.10; I 6.77 0.76 2.10; I 5.42 7.76 2.10; I 2.73 3.09 2.10; I 2.27 6.47 2.78; I -0.43 1.80 2.78"}}, {"copies": 9, "per_nm²": 8.9, "each_further_copy_eV": {"rev-vdW-DF2": 0.68, "r²SCAN+rVV10": 0.75, "optB88-vdW": 0.8, "RPBE": 1.72, "range": "1.04 eV, 105% of their mean size (0.12 eV without RPBE)", "signs": "agree"}, "mean_of_all_copies_eV": {"rev-vdW-DF2": -1.37, "r²SCAN+rVV10": -1.55, "optB88-vdW": -1.33, "RPBE": -0.62}, "in_rev-vdW-DF2": {"copies_by_their_bonds": {"I to 2 Rh": 6, "I to 3 Rh": 2, "I to 1 Rh": 1}, "bonds_to_the_slab_Å": {"I–Rh": "2.61 to 2.88"}, "to_the_nearest_other_copy_Å": "3.56 to 3.62", "mean_bader_charge_e": -0.06, "work_function_eV": 4.61, "largest_move_of_a_slab_atom_Å": 0.24, "the_last_copy_is_bonded": "I to 2 Rh", "the_last_copy's_wavenumbers_cm-1": "75 88 109", "structure_Å": "I 5.38 7.78 2.12; I 3.58 4.69 2.44; I -0.01 4.67 2.16; I 8.99 1.56 2.44; I 5.38 1.56 2.84; I 1.80 7.78 2.44; I 1.77 1.56 2.43; I -1.81 7.79 2.45; I 7.17 4.68 2.45"}}], "denser_layers": "With 10 copies PET-MAD's relaxations left no such layer: two copies came within bonding distance (44 starts); a copy rose out of contact with the slab (20 starts). DFT didn't try that count. So the last row is where the search ended, and a real layer may saturate before or after it.", "whether_the_methods_agree_on_further_copies": {"margin_eV": 0.05, "on_each_member's_sign": {"agree": 8, "disagree": 0, "too_close_to_tell": 1}, "on_each_pair's_order": {"agree": 32, "disagree": 0, "too_close_to_tell": 4}}, "run_times": ["a search for a fragment's layers with the learned potential PET-MAD (74 atoms): 710 s on 16 vCPUs (AMD EPYC).", "anneals by molecular dynamics, and relaxations with a learned potential, and not DFT, 9 runs (65 to 73 atoms): 86 to 116 s each on one shared H100.", "relaxations with a learned potential, and not DFT, 9 runs (65 to 73 atoms): 1 to 2 s each on one shared H100.", "rev-vdW-DF2 relaxation of a slab in our DFT code, 37 runs (64 to 73 atoms): 26 to 115 s each on 16 vCPUs (AMD EPYC, Intel Xeon).", "rev-vdW-DF2 single point on a slab in our DFT code, with a search for lower electronic states, 11 runs (64 to 73 atoms): 21 to 362 s each on 16 vCPUs (AMD EPYC).", "r²SCAN+rVV10 single point on a slab in our DFT code, with a search for lower electronic states, 10 runs (64 to 73 atoms): 101 to 149 s each on 16 vCPUs (AMD EPYC).", "optB88-vdW single point on a slab in our DFT code, with a search for lower electronic states, 10 runs (64 to 73 atoms): 30 to 70 s each on 16 vCPUs (AMD EPYC, Intel Xeon).", "RPBE single point on a slab in our DFT code, with a search for lower electronic states, 10 runs (64 to 73 atoms): 26 to 56 s each on 16 vCPUs (AMD EPYC).", "rev-vdW-DF2 force constants of an adsorbate by finite differences in our DFT code, 9 runs (65 to 73 atoms): 67 to 87 s each on 16 vCPUs (AMD EPYC)."]}